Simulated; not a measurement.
{"formula": "Mg2HgS3", "space_group": "Fdd2", "property": "spin–orbit splittings at the band edges", "method": {"name": "r²SCAN with spin–orbit coupling", "program": "dft", "known_error": "In our tests on 11 semiconductors with no atom heavier than tellurium, r²SCAN's split-off energies were typically 5% under the measured ones (in Carrier and Wei, arXiv:cond-mat/0403409), while its gaps are usually too narrow, and its spin splittings have had only one test against measurement (Sakano et al., arXiv:1205.3005)."}, "notes": ["The bands, and so the gap, were made self-consistent with spin–orbit coupling, with no atom moved.", "The remaining notes are on the crystal's structure and ground state.", "The gap in r²SCAN is typically 20 to 30% too narrow, by our tests."], "values": {"r²SCAN_gap_without_the_coupling_eV": 2.2, "r²SCAN_gap_with_the_coupling_eV": 2.19, "valence_top_at": "Γ", "conduction_bottom_at": "Γ", "valence_spin_splitting_meV": 0, "valence_spin_splitting_coefficient_α_eV_Å": "under 0.05", "conduction_spin_splitting_meV": 0, "conduction_spin_splitting_coefficient_α_eV_Å": "under 0.05"}, "structure": {"cell": {"a": 8.116, "b": 24.353, "c": 11.504}, "sites": [["Mg", "8a", 0, 0, 0], ["Mg", "8a", 0, 0, 0.4986], ["Mg", "16b", 0.0015, 0.1657, 0.4978], ["Hg", "16b", 0.0004, 0.3312, 0.4989], ["S", "16b", 0, 0.2455, 0.3684], ["S", "16b", 0.0102, 0.0811, 0.875], ["S", "16b", 0.0092, 0.4173, 0.8775]], "relaxed_in": "r²SCAN", "starting_structure": "a calculated one from the Alexandria database"}, "ground_state": {"method": "r²SCAN", "program": "dft", "energy_above_hull_meV_per_atom": 34, "magnetic_order": "none"}, "notes_on_the_results": {"notes": ["Without the coupling, neither edge is a threefold level that lies clear of the other bands, so no split-off energy is given.", "Spins at the valence edge: the band's two branches lie within 1 meV of each other. Near Γ they have no splitting that is linear in k, or one with a coefficient under 0.05 eV Å. The fit gives about 0.025, which is too small to be resolved here.", "Spins at the conduction edge: the band's two branches lie within 1 meV of each other. Near Γ they have no splitting that is linear in k, or one with a coefficient under 0.05 eV Å. The fit gives about 0.012, which is too small to be resolved here."]}, "run_times": {"this_property": ["r²SCAN+SOC single point with band energies (24 atoms, 25 k-points, with a search for the band edges over many further k-points): 2.1 min on 16 vCPUs (AMD EPYC)."]}}